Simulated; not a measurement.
{"formula": "Mg4ZrN4", "space_group": "P-1", "property": "point defect", "of": {"defect": "Ce on Zr's site"}, "method": {"name": "HSE06 supercell at one k-point, with the atoms held where r²SCAN left them after a search in PBEsol, and corrected for its size", "program": "VASP 6.6.1, with our DFT code for the band gap and the permittivities, and pydefect 0.10.1 for the correction", "known_error": "Levels of a 4f shell weren't checked against measurement, but in r²SCAN Eu's lay 1.1 and 2.9 eV nearer the valence band, in two crystals, than an empirical model of spectra puts them."}, "notes": ["Charges from +4 to −2 were calculated, in a supercell of 72 atoms whose images lie 10.4 Å apart. There, at one mean-value k-point, away from Γ, VASP relaxed 25 defect structures with PBEsol, and then, with r²SCAN, the best at each charge that the defect held. A relaxation stops, often at its first step in the second functional, once it is predicted to gain under 4 meV more in the first or 8 meV in the second, and that gain is counted. One that runs out of steps may have up to 50 meV left. The size correction (after Kumagai and Oba) uses a static permittivity of 12.3 to 16.7 by axis.", "Each charge's spin was chosen at a k-point that splits degenerate levels, and in PBEsol unless another came close there, so a higher one may be the true one. An electron that might trap itself beside it wasn't sought. Only the nearest neighbours are listed, so longer bonds may be left out.", "The remaining notes are on the crystal's structure and ground state.", "The gap in r²SCAN is typically 20 to 30% too narrow, by our tests."], "caution": "Some of these results are doubtful; see the notes after them.", "structure": {"cell": {"a": 5.596, "b": 5.639, "c": 8.385, "alpha": 70.53, "beta": 81.18, "gamma": 67.37}, "sites": [["Mg", "2i", 0.2175, 0.3341, 0.2824], ["Mg", "2i", 0.2402, 0.5535, 0.9287], ["Mg", "2i", 0.2445, 0.9963, 0.0808], ["Mg", "2i", 0.2572, 0.7359, 0.5003], ["Zr", "2i", 0.2306, 0.1092, 0.7172], ["N", "2i", 0.0056, 0.0846, 0.3043], ["N", "2i", 0.0219, 0.3168, 0.8826], ["N", "2i", 0.3465, 0.3388, 0.4947], ["N", "2i", 0.4952, 0.8009, 0.8993]], "relaxed_in": "r²SCAN", "starting_structure": "a calculated one from the Materials Project"}, "values": {"host_band_gap_eV": 2.41, "stable_charges": null, "transition_levels": [{"charges": "+3/+1", "above_valence_band_eV": null, "below_conduction_band_eV": null}, {"charges": "+1/0", "above_valence_band_eV": 0.51, "below_conduction_band_eV": 1.9}]}, "ground_state": {"method": "r²SCAN", "program": "our DFT code", "energy_above_hull_meV_per_atom": 115, "magnetic_order": "none"}, "notes_on_the_results": {"notes": ["VASP then ran HSE06 on seven of the defect's structures and on the perfect cell, with the atoms held. Those are the states that were stable in r²SCAN or might become so, with any other spin that lay lowest in PBEsol but that neither of the two could hold, and the hybrid hasn't tested any other charge. The valence-band top is the perfect cell's highest level, moved by r²SCAN's step from its k-point to the true top, and the gap of 2.4 eV is HSE06's by our DFT code.", "The study in r²SCAN has these doubts. At a charge of +4 the last hole lies on the host, is repelled by the defect, and is bound by less than the valence-band top moves from r²SCAN to HSE06, so that charge isn't counted. The closed shell at a charge of +2 came out unstable beside a stable open one, from whose structure it wasn't started. So a lower form or spin of it may have been missed, and its energy and levels aren't settled. Whether a charge more positive than +3 is stable isn't known, since that turns on an energy that this method can't give. The hybrid ran only on its structures, so a level beside a charge of +2 isn't settled here either.", "A charge of +4 isn't counted, since in r²SCAN the last carrier at +4 lies on the host, and is repelled by the defect.", "As the Fermi level rises through the gap, the defect's charge seems to go from +4 to +3, then +1, then 0. (+4/+3) isn't settled, and came out 0.16 eV above the valence-band top and 2.25 eV below the conduction-band bottom. (+3/+1) isn't settled, and came out 0.33 eV above the valence-band top and 2.08 eV below the conduction-band bottom. It takes more than one electron at once (negative U), and there the charge +2 lies 0.33 eV higher. (+1/0) lies 0.51 eV above the valence-band top and 1.90 eV below the conduction-band bottom. No negative state was found to be stable in the gap (though the crossing (0/−1) lies only 0.19 eV inside the conduction band).", "Counting from the valence-band top, the study from r²SCAN's energies, in the same gap, has (+4/+3) at 0.18 eV; (+3/+1) at 0.24 eV; (+1/0) at 0.76 eV. Not all of that study's levels are settled.", "At a charge of 0, it has 4 N at 2.14 to 2.31 Å, where Zr had 4 N at 2.05 to 2.12 Å. At a charge of +1, with one unpaired electron and 50% of the atoms' spin on one N, it has 4 N at 2.17 to 2.24 Å, where Zr had 4 N at 2.05 to 2.12 Å. At a charge of +3, with one unpaired electron and 81% of the atoms' spin on two N, it has 4 N at 2.03 to 2.46 Å, where Zr had 4 N at 2.05 to 2.12 Å, and lies 0.6 Å off the site, and one N atom has moved 1.8 Å off its site, and two N have formed a bond of 1.41 Å. At a charge of +4, with two unpaired electrons and 80% of the atoms' spin on two N, it has 2 N at 2.00 to 2.26 Å, where Zr had 4 N at 2.05 to 2.12 Å (of which 2 N are now 2.44 to 2.69 Å away), and lies 0.8 Å off the site, and one N atom has moved 1.9 Å off its site, and two N have formed a bond of 1.29 Å.", "At a charge of +3, HSE06 leaves a force of 0.9 eV/Å, net of any in the perfect cell, on an atom, so that state might gain up to some tenths of an eV by relaxing.", "Where Ce has a partly filled d or f shell, its levels are less sure, since its structures and spins come from semilocal functionals, and a hybrid too can misplace such a shell. Spin–orbit coupling is left out, though it is strong in the f shell of Ce. That near the valence-band top, and at so high a charge, (+4/+3) may not lie in the gap at all, given the error of the correction for the cell's size.", "In the study in r²SCAN, but for the move of the valence-band top to HSE06's, the last hole at a charge of +1 is bound hardly more deeply, if at all, than one that traps itself in the perfect crystal, which gains 0.36 eV with its self-interaction avoided. So it may belong or pass to the host, and that charge may not be stable. HSE06 often makes so wide a gap too narrow, by a few tenths of an eV or, in the widest, by over 2 eV, so levels may lie further from one edge or both than is given, and one just inside the true gap may be missed."]}, "run_times": {"this_property": ["Our DFT code, r²SCAN single point (18 atoms, 48 k-points): 8 s on 4 vCPUs (AMD EPYC 9R45).", "Our DFT code, HSE06 single point with band energies (18 atoms, 48 k-points, bands at 2 k-points): 1.9 min on 16 vCPUs (AMD EPYC).", "Our DFT code, r²SCAN single point with band energies (18 atoms, 90 k-points, bands at 4 k-points): 8 s on 16 vCPUs (AMD EPYC).", "Our DFT code, r²SCAN DFPT Γ-point phonons, permittivity and Born charges with their ground state (18 atoms, 75 k-points, further k-points of its own for the field's response): 71 s on 16 vCPUs (AMD EPYC).", "pydefect, finite-size charge corrections, 40 runs: 2 to 4 s each on 4 vCPUs, summing to 88 s.", "Its runs, timed or not, include those on the perfect crystal, and the semilocal search for the defect's structures."]}}